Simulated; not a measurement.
{"formula": "NbMoPt14", "space_group": "P4/mmm", "property": "Bader charges", "method": {"name": "r²SCAN, with Bader's analysis of the density", "program": "our DFT code", "known_error": "In our tests on over 100 crystals, our DFT code's and VASP's mean charges of an element differed by 0.01 e in the median, and by about 0.3 e at most, in perchlorates, where our DFT code's match a calculation with all the electrons."}, "notes": ["Sites are numbered by element in the order of the structure's list, and are given only where an element's atoms differ by 0.05 e or more.", "A Bader charge is not an oxidation state: in a salt it's usually smaller, and in an alloy it also counts how the atoms share the space.", "Our own script averages the atoms' charges, and gives any maximum of the density on a bond between two like atoms of a non-metal or metalloid to those atoms.", "Electrons between the atoms, as in an electride, count as an atom's unless the density has a maximum there.", "The values leave out spin–orbit coupling."], "structure": {"cell": {"a": 5.567, "c": 7.932}, "sites": [["Nb", "1a", 0, 0, 0], ["Mo", "1c", 0.5, 0.5, 0], ["Pt", "1b", 0, 0, 0.5], ["Pt", "1d", 0.5, 0.5, 0.5], ["Pt", "2e", 0, 0.5, 0.5], ["Pt", "2f", 0, 0.5, 0], ["Pt", "8r", 0.2511, 0.2511, 0.2417]], "relaxed_in": "r²SCAN", "starting_structure": "a calculated one from the Alexandria database"}, "values": {"mean_charges_e": {"Nb": 1.76, "Mo": 1.33, "Pt": -0.22}, "charges_of_unlike_sites_e": {"Pt1": -0.11, "Pt2": -0.11, "Pt3": -0.05, "Pt4": -0.39, "Pt5": -0.25}, "mean_basin_volumes_Å3": {"Nb": 11.2, "Mo": 11.9, "Pt": 15.9}}, "ground_state": {"method": "r²SCAN", "program": "our DFT code", "energy_above_hull_meV_per_atom": 38, "magnetic_order": "none"}, "run_times": {"this_property": ["Our DFT code, r²SCAN single point with Bader charges (16 atoms, 864 k-points): 33 s on 16 vCPUs (Intel Xeon)."]}}